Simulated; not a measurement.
{"formula": "SrIn3", "space_group": "Cmcm", "property": "Bader charges", "method": {"name": "r²SCAN, with Bader's analysis of the density", "program": "our DFT code", "known_error": "In our tests on over 100 crystals, our DFT code's and VASP's mean charges of an element differed by 0.01 e in the median, and by about 0.3 e at most, in perchlorates, where our DFT code's match a calculation with all the electrons."}, "notes": ["Sites are numbered by element in the order of the structure's list, and are given only where an element's atoms differ by 0.05 e or more.", "A Bader charge is not an oxidation state: in a salt it's usually smaller, and in an alloy it also counts how the atoms share the space.", "Our own script averages the atoms' charges, and gives any maximum of the density on a bond between two like atoms of a non-metal or metalloid to those atoms.", "Electrons between the atoms, as in an electride, count as an atom's unless the density has a maximum there."], "caution": "The crystal's structure or ground state is in some doubt; see the notes after the results.", "values": {"mean_charges_e": {"Sr": 1.33, "In": -0.44}, "charges_of_unlike_sites_e": {"In1": -0.53, "In2": -0.4}, "mean_basin_volumes_Å3": {"Sr": 21.3, "In": 31.3}}, "structure": {"cell": {"a": 6.587, "b": 13.765, "c": 5.079}, "sites": [["Sr", "4c", 0, 0.1982, 0.25], ["In", "4c", 0, 0.6242, 0.25], ["In", "8g", 0.2363, 0.9331, 0.25]], "relaxed_in": "r²SCAN", "starting_structure": "a calculated one from the Alexandria database"}, "ground_state": {"method": "r²SCAN", "program": "our DFT code", "energy_above_hull_meV_per_atom": 37, "magnetic_order": "none"}, "notes_on_the_results": {"notes": ["The remaining notes are on the crystal's structure and ground state.", "Only estimates put some other structures of this formula higher, so one may still be lower. They rest partly on a stored DFT result in our DFT code's r²SCAN+rVV10, shifted by a fit to the scale of our DFT code's r²SCAN, and partly on structures that a learned potential relaxed, and DFT didn't."]}, "run_times": {"this_property": ["Our DFT code, r²SCAN single point with Bader charges (8 atoms, 384 k-points): 46 s on 4 vCPUs (Intel Xeon)."]}}